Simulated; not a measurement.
{"formula": "Ni20Sn3B6", "space_group": "Fm-3m", "property": "core-level shift in X-ray photoemission", "of": {"line": "Ni 2p", "reference": "NiAl, in space group 221"}, "method": {"name": "r²SCAN without spin–orbit coupling, with a core electron lifted to the Fermi level on one atom in a supercell of 116 atoms, and the valence electrons relaxed (ΔSCF). Our own script subtracts the reference crystal's result", "program": "VASP 6.6.1", "known_error": "In our tests on 43 lines of metals it missed the measured shifts by 0.3 eV on average, and Pd's and Pt's in intermetallics were about 0.6 too high."}, "notes": ["The sites of Ni are numbered as the structure lists them, and a value without a site is the mean over its atoms.", "A positive shift is a higher binding energy than the reference's. The initial-state part is from the level's depth in the ground state, and the screening part is positive where the hole is screened less well than in the reference. Satellites, vibrations and surfaces are left out.", "The level's depth is from the crystal's own cell, and the screening part from two runs of the supercell with the same settings, with the hole and without. There the hole's atom is a species of its own, and the others may have softer PAW files.", "The reference was calculated at its measured structure."], "structure": {"cell": {"a": 10.579}, "sites": [["Ni", "32f", 0.3855, 0.3855, 0.3855], ["Ni", "48h", 0, 0.1707, 0.1707], ["Sn", "4a", 0, 0, 0], ["Sn", "8c", 0.25, 0.25, 0.25], ["B", "24e", 0.2754, 0, 0]], "relaxed_in": "r²SCAN", "starting_structure": "a measured one from the Crystallography Open Database"}, "values": {"binding_energy_from_the_fermi_level_eV": 852.51, "binding_energy_shift_eV": -0.29, "initial_state_part_eV": -0.07, "screening_part_eV": -0.21, "binding_energy_from_the_fermi_level_by_site_eV": {"Ni1": 852.77, "Ni2": 852.34}, "binding_energy_shift_by_site_eV": {"Ni1": -0.03, "Ni2": -0.46}, "initial_state_part_by_site_eV": {"Ni1": 0.12, "Ni2": -0.2}, "screening_part_by_site_eV": {"Ni1": -0.15, "Ni2": -0.26}, "counted_from": "the Fermi level", "reference_counted_from": "the Fermi level"}, "ground_state": {"method": "r²SCAN", "program": "our DFT code", "energy_above_hull_meV_per_atom": 11, "magnetic_order": "none"}, "run_times": {"this_property": ["VASP, r²SCAN ground state with its core levels, 2 runs: 33 s (2 atoms, 8,788 k-points) and 10 min (29 atoms, 7×7×7 k-mesh) on 16 vCPUs.", "VASP, r²SCAN ΔSCF core-level binding energy from a ground state and a core-hole run, 3 runs: from 3.7 min (32 atoms, 4×4×4 k-mesh) to 1.8 h (116 atoms, 3×3×3 k-mesh) on 16 vCPUs (AMD EPYC), summing to 3.3 h.", "Together these used 56 vCPU-hours.", "Its runs, timed or not, include those on its reference."]}}